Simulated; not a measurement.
{"formula": "InSn(BF4)F2", "space_group": "C2", "property": "surface energy and band edges", "of": {"face": "(0 4 1)", "terminations": ["F, with SnBF at 1.34 Å beneath it as cut", "F, with In at 0.79 Å and F at 1.23 Å beneath it as cut"]}, "method": {"name": "r²SCAN+rVV10 on a slab", "program": "dft"}, "notes": ["The cut isn't flat, but goes round some atoms.", "The cut breaks 1.4 In–F (2.25 Å) bonds per nm², for the two new faces together.", "The slab's two sides differ, so its energy and stress are their means, and any pair of numbers is in the order of the terminations.", "The slab is bare and stoichiometric. A learned potential (PET-OMat) chose its cut.", "The values leave out spin–orbit coupling.", "The remaining notes are on the crystal's structure and ground state.", "The gap of a halide in r²SCAN+rVV10 is typically 25 to 35% too narrow, by our tests."], "caution": "Some of these results are doubtful; see the notes after them.", "structure": {"cell": {"a": 6.733, "b": 13.036, "c": 5.359, "beta": 132.34}, "sites": [["In", "2a", 0, 0, 0], ["Sn", "2b", 0, 0.7475, 0.5], ["B", "2b", 0, 0.2587, 0.5], ["F", "4c", -0.0763, 0.3192, 0.2341], ["F", "4c", 0.2184, 0.6313, 0.8378], ["F", "4c", 0.2159, 0.195, 0.6059]], "relaxed_in": "r²SCAN+rVV10", "starting_structure": "a calculated one from the Alexandria database", "slab": {"atoms": 63, "thickness_A": 17.6, "surface_cell": {"a": 6.73, "b": 10.66, "gamma": 74.3}}}, "values": {"mean_surface_energy_J_per_m2": null, "ionisation_energy_eV": null, "electron_affinity_eV": null}, "ground_state": {"method": "r²SCAN+rVV10", "program": "dft", "energy_above_hull_meV_per_atom": 79, "magnetic_order": "none"}, "notes_on_the_results": {"notes": ["As cut, the slab has an electric field inside, from a polar cut or from charge that passes between its sides, and it wasn't relaxed. Another termination of this face needn't have one. Such a field tilts a slab's levels, and makes its energy depend on its thickness. So its figures are unreliable, and none is given as a value.", "The remaining notes are on the crystal's structure and ground state.", "The crystal's relaxation moved far from the starting structure."], "on_the_method": {"known_error": "None applies, since it gives no value."}}, "run_times": {"this_property": ["The learned potential PET-OMat, first guess at the structure, which DFT may not use (9 atoms): 10 s on 4 vCPUs (AMD EPYC).", "The learned potential PET-OMat, screening and relaxations of candidate slabs, 6 runs (at most 128 atoms): from 1.9 min (1 face) to 12 min (14 faces) on 16 vCPUs (AMD EPYC), summing to 26 min.", "r²SCAN+rVV10 single point, 19 runs: from 8 s (18 atoms, 32 k-points) to 11 min (108 atoms, 30 k-points, cell with vacuum) on 16 vCPUs, summing to 32 min.", "r²SCAN+rVV10 single point, 6 runs (9 atoms): from 10 s (64 k-points) to 15 s (72 k-points) on 4 vCPUs (Intel Xeon), summing to 72 s.", "r²SCAN+rVV10 relaxation in a fixed cell, 2 runs (8 k-points, cell with vacuum): 78 s (36 atoms, 12 steps) and 3.0 min (54 atoms, 11 steps) on 16 vCPUs (Intel Xeon).", "r²SCAN+rVV10 single point with band energies (54 atoms, 8 k-points, bands at 18 k-points, cell with vacuum): 98 s on 16 vCPUs (Intel Xeon).", "r²SCAN+rVV10 single point with band energies, 2 runs (9 atoms, bands at 1 k-point): 8 s (32 k-points) and 11 s (45 k-points) on 4 vCPUs (Intel Xeon).", "HSE06 single point with band energies (9 atoms, 32 k-points, bands at 2 k-points): 14 s on 16 vCPUs (Intel Xeon).", "Together these used 17 vCPU-hours.", "These runs were for 9 cuts of its faces together."]}}